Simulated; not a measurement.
{"formula": "Ti3Te4", "space_group": "C2/m", "property": "barrier to an atom's migration", "of": {"atom": "Te", "mechanism": "vacancy", "path": "the easiest that leads in all three directions"}, "method": {"name": "r²SCAN+rVV10 in a supercell, on paths from nudged elastic bands in the learned potential PET-OMat", "program": "The DFT code, with UPET 0.3.1 and ASE 3.30 for the paths", "known_error": ""}, "notes": ["The barrier is the least energy, above the lowest form of one isolated vacancy, at which the hops that were found join into one network in three directions. The energy to make the vacancy, its binding to other defects, and zero-point motion are left out.", "The supercell has 56 atoms and repeats every 10.4 Å, with the crystal's lattice held. The vacancy is neutral, since the crystal is a metal.", "The potential's own figures come from structures that the learned potential PET-OMat relaxed and DFT didn't. The potential was trained on PBE.", "The limiting hop is that of DFT's path, and needn't be the one that sets the potential's own barrier.", "PET-OMat takes no spins as input, and learned mostly from parallel ones.", "An element's sites are numbered in the order in which the structure lists them.", "The search follows a limited number of forms and hops, and can miss a lower path.", "Fixed settings of the search for hops, unless a run says otherwise: BFGS relaxes the defect's forms to 0.015 eV/Å or for 150 steps, whichever comes first. Each hop is first relaxed halfway along, in up to 5 of the roomiest ways past the atoms in between. Only hops that may bear on a barrier, and a few more, get a band, by one of those ways. Another way gets one only if its middle lies below that band's top, so a lower way can be missed. A band starts with 5 to 9 images between its ends, and has springs of 1 eV/Å² and the improved tangent. FIRE moves it to 0.3 eV/Å or for 25 steps, and then, with its top image climbing and looser limits for the others, to 0.04 eV/Å or for 80 steps. A band that passes a resting place is split there. A top image that hasn't settled is then moved on its own, by BFGS. A hop is given up if its ends relax to other places, if over 0.12 eV/Å is left on its top image, or if an atom jumps over 2.2 Å between images. In a larger cell BFGS relaxes each form and saddle to 0.01 eV/Å or for 110 steps, with a saddle kept from moving along its unstable mode, or along its band if none is found. It counts as lost there if its fastest atom's distance to one of its 4 nearest neighbours changes by over 0.3 Å. Any band still running 120 minutes into the search is stopped, and so is any relaxation at 180 minutes.", "Fixed settings of the denser bands in PET-OMat: up to 12 hops that still have no saddle, and may decide the easiest path or the barrier that was asked for, get such bands from two starts, and keep the lower. Those have 7 to 35 images between their ends, whatever number the run has set, and springs of 5 eV/Å². FIRE moves them whole for up to 250 steps, and only then do their top images climb, by BFGS. They are given up 220 minutes into the search, and in this potential the search's other two limits on time are 180 minutes longer than usual.", "Fixed settings of DFT's correction of a hop: it takes up to 10 quasi-Newton steps, which start from the potential's force constants and move no atom over 0.2 Å. They end once the next is predicted to change the energy by under 0.02 eV, or 0.06 after the last that is allowed, and that change is added. A saddle whose first forces reach 0.15 eV/Å (rms) is also tested by a step off it, if any step is left.", "The values leave out spin–orbit coupling.", "The remaining notes are on the crystal's structure and ground state.", "r²SCAN+rVV10 can give a metal moments that are too large, or that the real one lacks, and can choose the wrong order."], "caution": "Some of these results are doubtful; see the notes after them.", "structure": {"cell": {"a": 14.501, "b": 3.855, "c": 6.981, "beta": 117.95}, "sites": [["Ti", "2a", 0, 0, 0], ["Ti", "4i", 0.2505, 0, 0.298], ["Te", "4i", 0.1091, 0, 0.4516], ["Te", "4i", 0.3635, 0, 0.0312]], "relaxed_in": "r²SCAN+rVV10", "starting_structure": "a calculated one from the Materials Project"}, "values": {"barrier_in_all_three_directions_eV": 2.1, "hops_calculated_in_DFT": [{"between": "Te2 and Te1", "length_Å": 4.06, "saddle_above_the_lowest_form_eV": 1.7}, {"between": "Te1 and Te1", "length_Å": 3.53, "direction": "along [2 0 −1]", "saddle_above_the_lowest_form_eV": 2.0}, {"between": "Te2 and Te1", "length_Å": 3.9, "saddle_above_the_lowest_form_eV": 2.05}, {"between": "Te2 and Te2", "length_Å": 3.66, "saddle_above_the_lowest_form_eV": 2.1}, {"between": "Te2 and Te1", "length_Å": 4.0, "direction": "in the ac plane", "saddle_above_the_lowest_form_eV": 2.16}, {"between": "Te2 and Te2", "length_Å": 4.18, "direction": "in the ac plane", "saddle_above_the_lowest_form_eV": 2.28}, {"between": "Te1 and Te1", "length_Å": 4.28, "saddle_above_the_lowest_form_eV": 2.52}], "energy_above_the_lowest_form_eV": {"Te2": 0.0, "Te1": 0.2}, "neighbours_of_the_moving_atom": {"at_the_limiting_saddle": "2 Ti at 2.60 Å and 4 Te at 3.37 to 3.57 Å", "nearest_other_atom_there": "Ti at 3.46 Å", "nearest_Ti_there_had_they_not_moved": "2.29 Å", "nearest_Ti_when_it_is_on_its_lattice_site": "5 at 2.84 to 3.00 Å"}, "by_the_learned_potential_alone": {"barrier_in_all_three_directions_without_size_correction_eV": 1.72, "energies_along_the_limiting_hop_without_size_correction_eV": [0.03, 0.32, 0.95, 1.6, 1.86, 1.59, 0.94, 0.31, 0.03], "limiting_hop_bows_by_Å": 0.0}}, "ground_state": {"method": "r²SCAN+rVV10", "program": "dft", "energy_above_hull_meV_per_atom": 0, "magnetic_order": "ferrimagnetic"}, "notes_on_the_results": {"notes": ["As the potential relaxes it in this supercell, without DFT, the vacancy is lowest at Te1. It is 0.02 eV higher at Te2.", "The potential's figures are counted from its own lowest form, which it puts 0.02 eV below the one that is lowest in r²SCAN+rVV10.", "The barrier isn't corrected for the strain between the defect and its periodic copies, which is often worth 0.1 eV. The potential's correction, from a cell of 280 atoms (20.3 Å), wasn't applied, since the potential misses r²SCAN+rVV10's energy for a form or saddle here by over 0.2 eV. The potential's own barrier is about the same in both cells, at 1.72 and 1.73 eV.", "The supercell's net moment is 5.3 μB with the vacancy at rest, and 6.0 at the saddle. Each was started from one pattern of spins, and other states of the spins or orbitals, which weren't searched, could shift the barrier.", "On the potential's vacancy and saddle, r²SCAN+rVV10 found forces of 0.13 eV/Å (rms). Relaxing them in r²SCAN+rVV10 moved atoms by up to 0.15 Å. That took 2 steps for the vacancy and 3 steps for the saddle.", "Of 16 candidate hops, the potential has a finished band for 9. The search dropped 1 of the 16 beforehand, for lying over about 5 eV halfway or for sliding to another resting place. With no correction for the cell's size, it has the limiting hop's top at 1.86 eV. The lowest hops that this calculation left to the potential are one from Te1 to Te1, of 3.86 Å along b, with its top at 0.72 eV; one from Te2 to Te2, of 3.86 Å along b, at 2.01 eV. Those with no finished band include one from Te2 to Te1, of 3.95 Å, whose roughly relaxed middle lies at 2.29 eV.", "The easiest path, which crosses the crystal along b, takes 1.09 eV, by a calculation that rests partly on structures which only the potential relaxed.", "In the supercell the potential has 0.72 eV for the saddle that limits its own easiest path, and on the same structures, with no atom moved, a second potential, MACE-MPA-0, has 0.87 eV."]}, "run_times": {"this_property": ["The learned potential PET-OMat, relaxations and nudged elastic bands for a vacancy's hops, then single points of the smaller cell in MACE-MPA-0 (55 atoms, at least 9 paths, minima and saddles relaxed again with 279 atoms): 5.3 min on 16 vCPUs (AMD EPYC).", "The learned potential PET-OMat, finite-difference Hessian to precondition DFT's steps, 9 runs (55 atoms): 26 to 35 s each on 4 vCPUs (AMD EPYC), summing to 4.3 min.", "r²SCAN+rVV10 single point, 30 runs (55 atoms, 36 k-points, spin-polarised): 97 s to 12 min each on 16 vCPUs (AMD EPYC), summing to 2.6 h.", "Together these used 43 vCPU-hours."]}}